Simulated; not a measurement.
{"material": "amorphous SiO₂/largely crystalline HfO₂ with an oxide layer of 75% Nb and 25% Dy", "family": "dipole layers between amorphous silica and largely crystalline hafnia", "design": {"dopant": "Dy", "codopant": "Nb", "share": 75}, "added_cations_1e14_per_cm2": {"Dy": 1.81, "Nb": 5.44}, "method": "Learned potentials made this structure. NEP89 quenched the two films, and PET-MAD relaxed them, and then, with every mass set to 25 u, melted the middle of the stack at 5000 K, held it at 3200 K for 4.5 ps, cooled it to 1400 K in 9 ps and then to 100 K, and relaxed it. r²SCAN in our DFT code at 500 eV (PAW, Γ point, dipole correction) then relaxed it for up to 12 steps, towards 0.12 eV/Å. Atoms tagged 0 stayed where the potentials put them, and those tagged 2 moved as one body. The undoped stacks' and crystalline oxides' values were calculated beforehand in our DFT code, with the same PAW files. A threshold shift is the vacuum step of a blank, which is the same stack with a layer of HfO₂, less this stack's. The learned potential is poor for open 4f shells, so it melted Y in place of Dy, and only the DFT relaxation tells the two apart. There Dy is trivalent, with its 4f electrons held in the core, so their levels are left out of the gap.", "check_against_measurements": "This method missed its check: for six elements, differences between mean shifts were 0.32 V off, where 0.25 was allowed and predicting no change gives 0.44. That supports a large change's direction, and not its size. The other quantities are unchecked. Measured with Dy alone, in other stacks: about −0.25 V from a 1 nm cap, of which an unknown share reached the interface (Van Elshocht et al., Journal of Vacuum Science and Technology B 27, 209, 2009). No measured shift was compared for Nb.", "limits": "There is no silicon channel, gate metal or fixed charge, and the layer was put at the interface by hand. The potentials have no explicit long-range electrostatics. PET-MAD's energies favour large dipoles more than r²SCAN's do, so it probably exaggerates differences between layers. The slab's free faces can set its gap. The melt's height is fixed by an assumed volume for each oxide, which the added thickness mostly repeats.", "note": "This is one small glass. Its step scatters from glass to glass by 0.6 to 1.2 V, depending on the layer, so only the mean of many is a prediction. A state's shares are as our DFT code divides it among the atoms, and another division would give other shares.", "caution": "Some of these results are doubtful; see the notes after them.", "zero_of_the_shifts": "The blank only adds HfO₂ to HfO₂, which should shift nothing, yet its vacuum step lies 0.26 ± 0.05 V from that of the stack with no layer, for an unknown cause. So the zero of these shifts is unsure by about that much, and those from the blank were mostly more negative than the measured ones. This layer's mean shift is negative from the blank and positive from the stack with no layer, so the calculation doesn't show which way it moves a threshold.", "threshold_shift_of_all_cells_V": {"mean": -0.151, "standard_error": 0.07, "cells": 128, "mean_from_the_stack_with_no_layer": 0.113}, "r2SCAN": {"vacuum_step_hafnia_less_silica_eV": -1.158, "slab_gap_eV": 2.868, "highest_filled_state_shares": {"Si": 0.0, "O": 0.95, "Hf": 0.05, "Nb": 0.0, "Dy": 0.0}, "lowest_empty_state_shares": {"Si": 0.0, "O": 0.31, "Hf": 0.05, "Nb": 0.65, "Dy": 0.0}, "threshold_shift_V": -0.468, "largest_force_left_eV_per_angstrom": 0.105, "dopants": {"Dy": {"effective_coordination_number": 5.74, "oxygen_bond_angstrom": 2.276, "share_of_its_oxygens_on_Si": 0.5, "share_of_its_oxygens_on_Hf": 0.43}, "Nb": {"effective_coordination_number": 4.37, "oxygen_bond_angstrom": 1.91, "share_of_its_oxygens_on_Si": 0.18, "share_of_its_oxygens_on_Hf": 0.75}}, "Si_O_Si_bridges": 44, "oxygens_on_one_Si": 8, "O_O_bonds": 0}, "structure_from_the_learned_potentials": {"cell_angstrom": [10.5, 10.5, 30.0], "elements": "Si Si O O Si O O Si O Si Si Si O O O O Si Si O O O O Si O O O O O Si O Si O O O O O Si O Si O Si O O O O O O O O O Si O Si Si Si Si O Si O O O O O Si Si O O O O O O Si O O O O O O Hf O O O O O Hf O O Hf O Hf O O Hf O O O Hf Hf O Hf Hf O O Hf O O O O Hf Hf O Hf Hf Hf O O O O Hf O O O O O O O Hf O Hf Hf O O Hf O O O O Hf Hf Hf O Hf O O O O Nb O O O Dy Nb O O O O Nb O O O Nb O Dy O O O O Nb O Nb", "tags": "10011110111001011101001010100101101010011100011111101000111000010011101011221221211222222111112112122221121222212121111222111111212221212121112211111111111111111111111111", "positions_angstrom": [[3.996, 4.634, 14.292], [10.06, 7.42, 6.464], [2.42, 7.739, 7.602], [3.824, 8.166, 9.898], [7.334, 0.829, 14.12], [0.559, 3.698, 9.446], [6.305, 5.414, 10.596], [6.4, 3.985, 7.01], [3.783, 0.98, 12.484], [2.177, 0.941, 12.38], [8.336, 2.117, 11.431], [7.18, 6.887, 6.158], [9.618, 8.591, 7.516], [0.372, 5.577, 16.075], [2.889, 2.609, 8.526], [0.719, 9.151, 9.589], [0.375, 3.432, 12.56], [7.499, 4.563, 9.844], [6.654, 5.325, 6.068], [0.617, 4.819, 11.745], [2.307, 5.9, 5.806], [6.117, 7.909, 5.427], [4.883, 5.067, 11.363], [0.992, 3.598, 7.0], [4.104, 4.204, 10.212], [8.722, 7.001, 5.598], [0.596, 6.555, 9.912], [6.251, 1.048, 8.574], [8.091, 9.01, 7.88], [4.83, 4.378, 12.874], [3.432, 8.661, 8.452], [1.779, 0.654, 10.838], [8.114, 2.76, 18.675], [0.709, 1.144, 8.448], [7.411, 3.209, 10.716], [4.889, 4.062, 7.58], [0.061, 5.059, 10.211], [2.571, 5.163, 8.281], [4.986, 8.916, 6.052], [1.951, 7.976, 11.654], [1.49, 0.031, 9.354], [9.883, 8.336, 11.662], [0.806, 8.001, 5.56], [0.138, 6.085, 7.225], [6.625, 2.439, 6.429], [5.848, 0.128, 11.017], [8.313, 0.9, 10.392], [4.504, 5.954, 15.163], [9.858, 2.548, 11.695], [8.953, 5.2, 10.109], [3.547, 7.884, 11.446], [2.778, 10.134, 8.445], [0.594, 7.982, 10.708], [1.266, 2.675, 8.335], [3.678, 4.028, 8.646], [6.469, 0.862, 6.949], [4.108, 6.426, 11.739], [5.01, 10.424, 12.392], [5.181, 3.814, 17.648], [7.447, 4.266, 8.209], [7.717, 10.283, 6.893], [4.834, 8.659, 7.658], [3.55, 8.438, 5.365], [6.938, 0.244, 9.835], [1.484, 5.181, 7.055], [7.299, 7.582, 7.643], [1.662, 2.44, 12.835], [7.559, 9.336, 9.355], [7.729, 1.713, 12.833], [5.354, 0.035, 6.024], [4.351, 8.942, 12.356], [2.321, 7.546, 5.987], [1.384, 7.802, 14.42], [5.416, 1.156, 17.323], [3.66, 4.321, 24.584], [6.105, 7.815, 24.631], [7.863, 0.759, 20.758], [6.425, 6.064, 22.819], [7.542, 0.816, 23.099], [2.252, 3.812, 17.364], [3.704, 6.06, 22.623], [10.386, 0.816, 20.867], [4.993, 7.829, 20.812], [8.958, 9.563, 22.622], [7.542, 4.315, 23.105], [8.912, 7.816, 24.58], [3.658, 0.816, 24.574], [2.293, 7.813, 23.101], [6.1, 0.811, 24.624], [1.396, 4.324, 19.107], [7.87, 6.234, 18.809], [8.183, 0.621, 17.325], [9.19, 9.607, 20.5], [7.789, 4.325, 20.877], [8.906, 0.818, 24.576], [5.453, 9.828, 19.486], [9.159, 6.213, 17.118], [10.206, 6.063, 24.208], [10.402, 7.791, 20.294], [2.293, 4.315, 23.105], [4.958, 9.561, 24.203], [6.424, 2.566, 22.817], [1.178, 9.564, 22.821], [6.438, 4.022, 19.224], [2.597, 1.085, 16.006], [6.104, 4.31, 24.635], [2.4, 6.334, 18.905], [8.952, 2.569, 22.623], [4.955, 6.062, 24.211], [2.29, 0.815, 23.104], [3.703, 2.571, 22.624], [9.16, 5.966, 20.478], [7.545, 7.813, 23.105], [6.69, 0.777, 18.931], [1.174, 6.063, 22.814], [7.917, 9.237, 18.899], [5.437, 5.696, 19.715], [7.855, 7.768, 20.987], [9.335, 2.589, 20.524], [8.91, 4.321, 24.581], [3.706, 9.561, 22.618], [1.173, 2.564, 22.814], [0.38, 2.554, 19.082], [2.41, 9.468, 18.989], [2.486, 7.859, 20.94], [2.595, 4.475, 20.764], [1.419, 0.842, 19.412], [4.139, 8.992, 15.155], [10.205, 9.563, 24.21], [3.71, 6.162, 20.566], [0.855, 7.811, 24.631], [0.849, 0.815, 24.632], [4.955, 2.564, 24.21], [2.581, 0.61, 21.007], [0.853, 4.311, 24.631], [10.395, 10.015, 18.733], [3.662, 7.814, 24.573], [3.793, 9.503, 20.564], [10.204, 2.564, 24.208], [6.437, 7.76, 19.404], [10.467, 7.832, 17.607], [2.202, 9.754, 15.368], [6.429, 9.562, 22.811], [8.952, 6.066, 22.622], [8.406, 10.203, 14.496], [1.546, 10.392, 13.476], [9.243, 9.524, 17.079], [7.274, 2.0, 15.271], [5.387, 7.664, 17.597], [3.066, 1.775, 18.65], [1.557, 3.116, 15.422], [0.641, 6.069, 14.334], [8.244, 4.491, 16.581], [9.502, 6.764, 14.0], [5.807, 2.325, 19.845], [0.192, 9.821, 15.906], [4.053, 2.394, 17.173], [10.127, 2.304, 16.223], [2.397, 4.951, 14.074], [8.338, 8.011, 16.459], [8.437, 2.611, 16.629], [10.32, 5.572, 18.712], [9.966, 8.933, 13.671], [3.932, 3.284, 15.219], [10.457, 3.964, 14.009], [5.916, 0.146, 13.706], [2.498, 8.073, 16.856], [4.17, 7.525, 16.228], [10.348, 4.321, 20.825], [1.302, 7.893, 18.913]]}, "structure_after_r2SCAN": {"cell_angstrom": [10.5, 10.5, 30.0], "elements": "Si Si O O Si O O Si O Si Si Si O O O O Si Si O O O O Si O O O O O Si O Si O O O O O Si O Si O Si O O O O O O O O O Si O Si Si Si Si O Si O O O O O Si Si O O O O O O Si O O O O O O Hf O O O O O Hf O O Hf O Hf O O Hf O O O Hf Hf O Hf Hf O O Hf O O O O Hf Hf O Hf Hf Hf O O O O Hf O O O O O O O Hf O Hf Hf O O Hf O O O O Hf Hf Hf O Hf O O O O Nb O O O Dy Nb O O O O Nb O O O Nb O Dy O O O O Nb O Nb", "tags": "10011110111001011101001010100101101010011100011111101000111000010011101011221221211222222111112112122221121222212121111222111111212221212121112211111111111111111111111111", "positions_angstrom": [[4.132, 4.406, 14.237], [10.06, 7.42, 6.464], [2.42, 7.739, 7.602], [3.839, 8.098, 9.869], [7.422, 0.631, 14.042], [0.57, 3.676, 9.454], [6.314, 5.408, 10.558], [6.4, 3.985, 7.01], [3.816, 0.876, 12.472], [2.212, 0.785, 12.358], [8.343, 2.074, 11.399], [7.18, 6.887, 6.158], [9.618, 8.591, 7.516], [0.562, 5.318, 16.001], [2.889, 2.609, 8.526], [0.716, 9.108, 9.544], [0.418, 3.294, 12.541], [7.51, 4.536, 9.849], [6.654, 5.325, 6.068], [0.671, 4.724, 11.775], [2.307, 5.9, 5.806], [6.117, 7.909, 5.427], [4.918, 5.016, 11.339], [0.992, 3.598, 7.0], [4.117, 4.174, 10.198], [8.722, 7.001, 5.598], [0.618, 6.487, 9.914], [6.251, 1.048, 8.574], [8.091, 9.01, 7.88], [4.949, 4.256, 12.801], [3.432, 8.661, 8.452], [1.789, 0.573, 10.818], [8.332, 2.382, 18.595], [0.709, 1.144, 8.448], [7.397, 3.195, 10.748], [4.889, 4.062, 7.58], [0.078, 5.008, 10.25], [2.571, 5.163, 8.281], [4.986, 8.916, 6.052], [1.958, 7.931, 11.604], [1.472, 0.002, 9.33], [9.873, 8.26, 11.6], [0.806, 8.001, 5.56], [0.138, 6.085, 7.225], [6.625, 2.439, 6.429], [5.867, 0.083, 10.995], [8.324, 0.913, 10.301], [4.653, 5.707, 15.111], [9.868, 2.502, 11.638], [8.972, 5.139, 10.153], [3.552, 7.806, 11.412], [2.778, 10.134, 8.445], [0.6, 7.936, 10.663], [1.266, 2.675, 8.335], [3.678, 4.028, 8.646], [6.469, 0.862, 6.949], [4.097, 6.344, 11.74], [5.045, 10.328, 12.365], [5.392, 3.442, 17.546], [7.447, 4.266, 8.209], [7.717, 10.283, 6.893], [4.834, 8.659, 7.658], [3.55, 8.438, 5.365], [6.943, 0.226, 9.813], [1.484, 5.181, 7.055], [7.299, 7.582, 7.643], [1.673, 2.268, 12.813], [7.559, 9.313, 9.354], [7.779, 1.583, 12.788], [5.354, 0.035, 6.024], [4.369, 8.858, 12.316], [2.321, 7.546, 5.987], [1.532, 7.568, 14.332], [5.568, 0.779, 17.256], [3.905, 3.922, 24.504], [6.35, 7.416, 24.552], [8.086, 0.384, 20.664], [6.67, 5.664, 22.739], [7.787, 0.416, 23.019], [2.444, 3.466, 17.308], [3.949, 5.661, 22.543], [10.614, 0.435, 20.82], [5.202, 7.432, 20.736], [9.204, 9.164, 22.542], [7.787, 3.915, 23.025], [9.158, 7.416, 24.5], [3.904, 0.417, 24.494], [2.538, 7.413, 23.021], [6.345, 0.411, 24.544], [1.591, 3.95, 19.052], [8.08, 5.881, 18.737], [8.35, 0.268, 17.236], [9.406, 9.235, 20.427], [8.01, 3.941, 20.786], [9.151, 0.418, 24.496], [5.688, 9.461, 19.466], [9.353, 5.871, 17.041], [10.452, 5.664, 24.128], [10.624, 7.416, 20.223], [2.538, 3.915, 23.026], [5.203, 9.162, 24.123], [6.669, 2.166, 22.737], [1.424, 9.164, 22.741], [6.662, 3.662, 19.104], [2.764, 0.812, 15.867], [6.349, 3.911, 24.555], [2.613, 5.953, 18.82], [9.197, 2.169, 22.543], [5.201, 5.662, 24.131], [2.535, 0.416, 23.024], [3.948, 2.172, 22.545], [9.373, 5.582, 20.4], [7.79, 7.414, 23.025], [6.87, 0.421, 18.841], [1.419, 5.663, 22.734], [8.137, 8.852, 18.82], [5.65, 5.313, 19.623], [8.075, 7.385, 20.912], [9.548, 2.201, 20.45], [9.156, 3.922, 24.501], [3.951, 9.162, 22.539], [1.418, 2.164, 22.734], [0.587, 2.175, 19.019], [2.603, 9.082, 18.935], [2.711, 7.458, 20.864], [2.815, 4.086, 20.686], [1.635, 0.468, 19.357], [4.28, 8.748, 15.094], [10.45, 9.163, 24.13], [3.93, 5.768, 20.488], [1.1, 7.412, 24.551], [1.094, 0.416, 24.553], [5.2, 2.164, 24.13], [2.825, 0.232, 20.927], [1.098, 3.912, 24.551], [10.586, 9.68, 18.672], [3.907, 7.415, 24.493], [4.01, 9.11, 20.497], [10.449, 2.165, 24.128], [6.644, 7.383, 19.338], [10.643, 7.491, 17.575], [2.346, 9.482, 15.256], [6.674, 9.163, 22.731], [9.197, 5.666, 22.543], [8.493, 9.991, 14.344], [1.612, 10.193, 13.418], [9.43, 9.177, 17.054], [7.386, 1.737, 15.25], [5.563, 7.375, 17.55], [3.24, 1.388, 18.524], [1.711, 2.873, 15.353], [0.796, 5.828, 14.249], [8.422, 4.144, 16.559], [9.658, 6.504, 13.883], [6.029, 1.978, 19.756], [0.344, 9.518, 15.852], [4.228, 2.046, 17.06], [10.312, 1.971, 16.121], [2.531, 4.702, 14.014], [8.562, 7.681, 16.337], [8.629, 2.268, 16.564], [10.521, 5.198, 18.632], [10.042, 8.675, 13.641], [4.087, 3.034, 15.125], [10.535, 3.768, 14.009], [5.971, -0.0, 13.665], [2.658, 7.759, 16.786], [4.346, 7.277, 16.17], [10.565, 3.941, 20.751], [1.519, 7.502, 18.844]]}, "notes_on_the_results": {"known_limit": "Where our DFT code holds a lanthanide's 4f shell in the core, it uses pslibrary's PAW files with an added f projector. That projector was set by agreement with VASP, so a repeat in VASP isn't wholly independent. "}, "run_times": ["melt and quench of 2 cells with the learned potential PET-MAD, 64 runs (170 atoms): 2,602 to 6,623 s each on 4 vCPUs (AMD EPYC, Intel Xeon).", "r²SCAN relaxation in our DFT code, 128 runs (170 atoms): 112 to 731 s each on 16 vCPUs (AMD EPYC, Intel Xeon).", "HSE06 single point in our DFT code, 4 runs (170 atoms): 587 to 910 s each on 16 vCPUs (AMD EPYC, Intel Xeon)."]}